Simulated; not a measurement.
{"formula": "FeNi2P", "space_group": "Pnma", "property": "Bader charges", "method": {"name": "r²SCAN, with Bader's analysis of the density", "program": "our DFT code", "known_error": "In our tests on over 100 crystals, our DFT code's and VASP's mean charges of an element differed by 0.01 e in the median, and by about 0.3 e at most, in perchlorates, where our DFT code's match a calculation with all the electrons."}, "notes": ["A Bader charge is not an oxidation state: in a salt it's usually smaller, and in an alloy it also counts how the atoms share the space.", "Our own script averages the atoms' charges, and gives any maximum of the density on a bond between two like atoms of a non-metal or metalloid to those atoms.", "Electrons between the atoms, as in an electride, count as an atom's unless the density has a maximum there.", "The remaining notes are on the crystal's structure and ground state.", "r²SCAN puts the magnetic metals Cr, Fe and Co too low in energy beside many of their compounds, so one that has been made can seem unstable, most of all where that element is among its competing phases.", "r²SCAN can give a metal moments that are too large, or that the real one lacks, and can choose the wrong order."], "caution": "The crystal's structure or ground state is in some doubt; see the notes after the results.", "structure": {"cell": {"a": 6.357, "b": 6.407, "c": 4.436}, "sites": [["Fe", "4c", 0.0407, 0.25, 0.1107], ["Ni", "8d", 0.1749, 0.0572, 0.6043], ["P", "4c", 0.3809, 0.25, 0.8943]], "relaxed_in": "r²SCAN", "starting_structure": "a calculated one from the Alexandria database"}, "values": {"mean_charges_e": {"Fe": 0.7, "Ni": -0.03, "P": -0.63}, "mean_basin_volumes_Å3": {"Fe": 10.8, "Ni": 10.8, "P": 12.8}}, "ground_state": {"method": "r²SCAN", "program": "our DFT code", "energy_above_hull_meV_per_atom": 55, "magnetic_order": "ferromagnetic", "kind_of_order_is_decided_in_this_method": false}, "notes_on_the_results": {"notes": ["The remaining notes are on the crystal's structure and ground state.", "The magnetic order is undecided, since the lowest states are too close to rank with confidence."]}, "run_times": {"this_property": ["Our DFT code, r²SCAN single point with Bader charges (16 atoms, 512 k-points, spin-polarised): 1.8 min on 16 vCPUs (Intel Xeon)."]}}